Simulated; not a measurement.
{"formula": "NaCo3(HAsO4)2(AsO4)", "space_group": "C2/c", "property": "band gap and magnetic moments under pressure", "method": {"name": "r²SCAN+U (U = 2.3 eV on Co), from cells of slightly less and more volume with the shape and atoms relaxed, at 0 K", "program": "dft", "known_error": "In our tests of r²SCAN on nine mostly stiff crystals without moments, the gap's dE/d ln V was on average 1.0 eV from the measured one and its dE/dP 7 meV per GPa, though a soft crystal's error per GPa can be many times that, and those tests say nothing of a magnet's slopes."}, "notes": ["The remaining notes are on the crystal's structure and ground state.", "In our tests on oxides, the gap in r²SCAN with a U missed measured ones by 0.5 eV on average, and was about as often too wide as too narrow.", "r²SCAN+U can choose the wrong magnetic order, or give one to a crystal that really has none."], "values": {"gap_slope_with_pressure_meV_per_GPa": 17.3, "gap_slope_with_log_volume_eV": -1.84, "least_direct_gap_slope_with_log_volume_eV": -1.92, "log_moment_slope_with_log_volume": 0.01, "hydrostatic_bulk_modulus_GPa": 106}, "structure": {"cell": {"a": 12.037, "b": 12.39, "c": 6.789, "beta": 113.03}, "sites": [["Na", "4e", 0, -0.0065, 0.25], ["Co", "4e", 0, 0.7166, 0.25], ["Co", "8f", 0.2062, 0.1617, 0.6151], ["H", "8f", 0.1145, 0.4941, 0.8068], ["As", "4e", 0, 0.3146, 0.25], ["As", "8f", 0.2173, 0.1145, 0.1117], ["O", "8f", 0.0341, 0.2379, 0.4745], ["O", "8f", 0.1167, 0.3973, 0.2726], ["O", "8f", 0.1316, 0.4087, 0.8377], ["O", "8f", 0.1461, 0.0037, 0.5957], ["O", "8f", 0.152, 0.1773, 0.8737], ["O", "8f", 0.2124, 0.1878, 0.3152]], "relaxed_in": "r²SCAN+U (U = 2.3 eV on Co)", "starting_structure": "a calculated one from the Materials Project"}, "ground_state": {"method": "r²SCAN+U", "program": "dft", "energy_above_hull_meV_per_atom": 0, "band_gap_eV": 3.04, "magnetic_order": "antiferromagnetic"}, "notes_on_the_results": {"notes": ["With 2% less and more volume (steps of 0.02 in ln V), and the shape and atoms relaxed, in the same magnetic order, the pressure changes by +2.25 and −2.01 GPa, which is a bulk modulus of 106 GPa. Each 1% of volume changes a by 0.37%, b by 0.36% and c by 0.30%, and the angles too.", "The r²SCAN+U gap changes by +36 meV when squeezed and by −38 meV when stretched, so dE/d ln V is −1.84 eV and dE/dP is 17.3 meV per GPa.", "The least direct gap changes by +38 meV when squeezed and by −39 meV when stretched, so its dE/d ln V is −1.92 eV and its dE/dP is 18.1 meV per GPa.", "The integral of the spin density's size, which is 0.42 μB per atom, changes by −0.03% when squeezed and by +0.03% when stretched, so d ln m/d ln V is 0.01."]}, "run_times": {"this_property": ["r²SCAN+U relaxation in a fixed cell, 9 runs (84 atoms, 60 k-points, spin-polarised): from 12 min (4 steps) to 23 min (7 steps) on 16 vCPUs, summing to 2.7 h.", "r²SCAN+U single point with band energies, 3 runs (84 atoms, 60 k-points, bands at 52 k-points, spin-polarised): 2.7 to 7.7 min each on 16 vCPUs, summing to 15 min.", "Together these used 47 vCPU-hours."]}}